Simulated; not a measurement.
{"title": "The residual resistivity of W (bcc) with Ga on sites of W, 3.0 for each 100 of all its sites", "composition, at.%": {"W": 97.0, "Ga": 3.0}, "the perfect crystal": "W (bcc), Im-3m (229)", "series": ["The residual resistivity of W (bcc) with Ga on sites of W", "The residual resistivity of W (bcc) with defects, about 3 for each 100 of all the crystal's sites", "The residual resistivity of metals with Ga on sites of the host, about 3 for each 100 of all the crystal's sites"], "method": "The Kubo–Greenwood formula, summed by our own script on the levels and velocities of plane-wave PAW DFT in VASP 6.6.1, in r²SCAN, PBEsol and LDA, all on structures that PBEsol relaxed at 400 eV on 2×2×2 k-points. Each method has one self-consistent run on each cell, on 8 other inequivalent k-points, at 400 eV, with a Gaussian smearing of 0.1 eV and the PBE PAW datasets Ga and W. The runs have no spin, and no moments were tried. A periodic cell conducts perfectly by itself, so each one's conductivity, as a mean over directions, was summed with an added scattering rate η of 0.1 to 0.5 eV (a Lorentzian's half width), and fitted to 1/(ρ + aη) + cη. The result is the cells' mean ρ, and the extrapolation is our own. The atoms are at rest, so it leaves out phonons, as well as grain boundaries, surfaces, spin–orbit coupling and localisation beyond the cell.", "structures found by": "Three supercells of different shapes each had 200 W sites. In each, 6 random W atoms were replaced by Ga. Each cell was shaken and relaxed on the learned potential PET-MAD, and PBEsol then relaxed its atoms and its cell. The disorder is frozen in, and wasn't annealed. We didn't calculate whether the crystal would hold so much, or would hold it in this form, so a real film may instead have other defects, clusters or a second phase.", "our tests": "We compared about 680 of our results with about 3 defects for each 100 sites, in PBEsol, with the dilute limit by another method and program, which they needn't match exactly. In hosts with ample carriers, about 530 defects with no spin gave a median of 0.99 times that limit, with four fifths between 0.78 and 1.22 times, and all between 0.3 and 2.5. Another 70 weak scatterers, whose limit is under 5 µΩ·cm, gave 0.8 to 2.3 times, and 34 that were run with spin 0.2 to 1.9. In semimetals and other hosts with few carriers, 46 gave 0.1 to 3.3 times. That leaves out the cases that we call unresolved and ten whose guests lay in another place, and no larger amount was compared. The functionals share these errors, so their spread is no bound on them.", "lab check": "This method narrowly passed its lab check on crystals. r²SCAN (or PBEsol, for three with moments) was off by a factor of 1.32 on average, where our limit for passing is 1.35, against the measured residual resistivities of 21 crystals with 2 to 26% of vacancies or solutes. It gave 0.6 to 1.3 times the measured value, but 3.5 times for one nitride whose perfect crystal is unstable. It put in the right order all ten pairs that differ only in amount, and whose measured values differ by over 20%. None had interstitials or exchanged atoms, and none was of NiAl, TiN, Ru, Mo, Rh or Ir.", "doubts": ["Spin–orbit coupling, which these values lack, raised the resistivity of a lone defect of their sort by 44% in our other runs."], "results": {"r²SCAN": {"the residual resistivity, in µΩ·cm": 27.9, "the same from each cell alone, µΩ·cm": [28.2, 26.3, 29.2], "the same from η of 0.2 to 0.6 eV, µΩ·cm": 32.0, "the same for the perfect crystal, which should give zero, µΩ·cm": 0.1, "states at the Fermi level, per eV and atom": 0.39, "the perfect crystal's states there": 0.4}, "PBEsol": {"the residual resistivity, in µΩ·cm": 24.3, "the same from each cell alone, µΩ·cm": [22.7, 25.0, 25.4], "the same from η of 0.2 to 0.6 eV, µΩ·cm": 27.7, "the same for the perfect crystal, which should give zero, µΩ·cm": 0.1, "states at the Fermi level, per eV and atom": 0.43, "the perfect crystal's states there": 0.44}, "LDA": {"the residual resistivity, in µΩ·cm": 23.6, "the same from each cell alone, µΩ·cm": [22.4, 23.1, 25.4], "the same from η of 0.2 to 0.6 eV, µΩ·cm": 26.6, "the same for the perfect crystal, which should give zero, µΩ·cm": 0.1, "states at the Fermi level, per eV and atom": 0.44, "the perfect crystal's states there": 0.45}}, "the methods' range, as % of their mean": 17, "the resistivity over the number of defects for each 100 of all the sites, µΩ·cm": {"r²SCAN": 9.3, "PBEsol": 8.1, "LDA": 7.9}, "each element's rough share of the states at the Fermi level within the atoms' spheres, in r²SCAN, %": {"W": 99, "Ga": 1}, "the relaxed cells, in PBEsol": {"density, g/cm³": 19.3, "the perfect crystal's density, g/cm³": 19.7, "swelling over the perfect crystal with as many sites, % by volume (unsure by 0.5 points or more)": -0.2, "the largest principal strain of any cell against the perfect crystal, at equal volumes, % (unsure by up to 2 points)": 0.1, "rms move of the atoms from their sites, Å": 0.02, "shortest and typical distance from an atom of the first element to the nearest of the second, Å": {"Ga–Ga": [2.76, 5.33], "Ga–W": [2.72, 2.74], "W–W": [2.66, 2.71]}}, "the first cell": {"vectors, Å": [[-3.139, -6.283, -12.569], [3.138, -12.566, 6.284], [-14.138, -1.573, 4.718]], "atoms, Å": [["Ga", -7.86, -11.0, -4.71], ["Ga", -9.42, -15.71, 0.0], ["Ga", -4.72, -11.0, 1.57], ["Ga", -12.56, -6.28, 3.15], ["Ga", -9.44, -3.16, 3.16], ["Ga", -7.85, -1.56, 1.57], ["W", -9.44, -18.86, -3.13], ["W", -7.86, -17.29, -4.72], ["W", -6.29, -15.71, -6.28], ["W", -6.27, -18.84, -3.13], ["W", -4.71, -17.28, -4.71], ["W", -3.15, -15.71, -6.28], ["W", -1.57, -14.14, -7.85], ["W", -1.57, -17.28, -4.71], ["W", -14.14, -14.14, -4.7], ["W", -12.57, -12.57, -6.27], ["W", -14.14, -17.28, -1.57], ["W", -12.57, -15.71, -3.14], ["W", -11.0, -14.14, -4.72], ["W", -9.44, -12.58, -6.3], ["W", -7.85, -10.99, -7.83], ["W", -6.28, -9.43, -9.43], ["W", -4.72, -7.86, -10.99], ["W", -12.56, -18.86, 0.0], ["W", -11.01, -17.29, -1.59], ["W", -9.42, -15.71, -3.11], ["W", -7.86, -14.12, -4.71], ["W", -6.27, -12.59, -6.3], ["W", -4.71, -11.0, -7.86], ["W", -3.14, -9.43, -9.42], ["W", -7.84, -17.29, -1.59], ["W", -6.29, -15.71, -3.14], ["W", -4.71, -14.14, -4.72], ["W", -3.13, -12.57, -6.28], ["W", -1.57, -11.0, -7.87], ["W", -4.71, -17.28, -1.57], ["W", -3.15, -15.71, -3.14], ["W", -1.56, -14.14, -4.71], ["W", -0.01, -15.71, -3.14], ["W", -15.71, -9.43, -6.28], ["W", -14.14, -7.85, -7.84], ["W", -14.13, -11.0, -4.7], ["W", -12.57, -9.42, -6.31], ["W", -10.98, -7.85, -7.86], ["W", -14.14, -14.14, -1.57], ["W", -12.57, -12.57, -3.14], ["W", -10.97, -11.0, -4.7], ["W", -9.45, -9.41, -6.29], ["W", -7.85, -7.85, -7.86], ["W", -6.28, -6.28, -9.42], ["W", -12.54, -15.71, 0.01], ["W", -11.01, -14.12, -1.59], ["W", -9.44, -12.58, -3.13], ["W", -6.27, -9.41, -6.3], ["W", -4.72, -7.86, -7.86], ["W", -3.13, -6.28, -9.43], ["W", -11.01, -17.3, 1.59], ["W", -7.84, -14.12, -1.58], ["W", -6.27, -12.58, -3.13], ["W", -4.74, -10.99, -4.7], ["W", -3.14, -9.43, -6.28], ["W", -1.57, -7.85, -7.85], ["W", -7.84, -17.3, 1.59], ["W", -6.31, -15.72, 0.0], ["W", -4.71, -14.14, -1.57], ["W", -3.14, -12.56, -3.14], ["W", -1.58, -10.99, -4.71], ["W", -3.15, -15.71, 0.0], ["W", -1.58, -14.14, -1.57], ["W", -0.01, -12.57, -3.14], ["W", 0.0, -15.71, 0.0], ["W", -14.13, -7.86, -4.71], ["W", -12.56, -6.26, -6.27], ["W", -14.13, -11.0, -1.56], ["W", -12.57, -9.43, -3.15], ["W", -11.0, -7.86, -4.71], ["W", -9.43, -6.29, -6.28], ["W", -12.57, -12.57, 0.01], ["W", -10.99, -10.99, -1.57], ["W", -9.44, -9.41, -3.12], ["W", -7.86, -7.88, -4.71], ["W", -6.29, -6.28, -6.28], ["W", -4.71, -4.71, -7.85], ["W", -12.57, -15.71, 3.15], ["W", -11.01, -14.12, 1.59], ["W", -9.43, -12.59, 0.01], ["W", -7.86, -10.99, -1.6], ["W", -6.27, -9.42, -3.13], ["W", -4.71, -7.85, -4.71], ["W", -3.14, -6.29, -6.28], ["W", -9.42, -15.71, 3.12], ["W", -7.84, -14.12, 1.59], ["W", -6.3, -12.58, -0.01], ["W", -4.71, -11.0, -1.54], ["W", -3.14, -9.43, -3.14], ["W", -1.57, -7.85, -4.71], ["W", -6.28, -15.71, 3.15], ["W", -4.71, -14.11, 1.58], ["W", -3.13, -12.58, -0.02], ["W", -1.57, -11.0, -1.57], ["W", -14.13, -11.0, 1.58], ["W", -1.57, -14.14, 1.57], ["W", 0.01, -12.57, 0.0], ["W", 1.57, -14.14, 1.58], ["W", -15.71, -6.28, -3.14], ["W", -14.13, -7.85, -1.57], ["W", -12.56, -6.29, -3.13], ["W", -12.56, -9.43, 0.0], ["W", -10.99, -7.85, -1.57], ["W", -9.43, -6.28, -3.14], ["W", -7.85, -4.71, -4.71], ["W", -12.57, -12.56, 3.14], ["W", -10.99, -11.0, 1.57], ["W", -9.43, -9.44, 0.01], ["W", -7.86, -7.85, -1.56], ["W", -6.29, -6.28, -3.13], ["W", -4.71, -4.71, -4.71], ["W", -10.99, -14.14, 4.72], ["W", -9.43, -12.57, 3.15], ["W", -7.83, -10.99, 1.57], ["W", -6.3, -9.41, -0.01], ["W", -4.72, -7.85, -1.57], ["W", -3.15, -6.29, -3.14], ["W", -1.57, -4.71, -4.72], ["W", -9.43, -15.71, 6.28], ["W", -7.85, -14.14, 4.72], ["W", -6.3, -12.58, 3.15], ["W", -3.13, -9.41, -0.02], ["W", -1.58, -7.86, -1.57], ["W", -4.72, -14.14, 4.74], ["W", -3.13, -12.58, 3.16], ["W", -1.6, -10.99, 1.57], ["W", 0.0, -9.43, 0.0], ["W", -1.57, -14.14, 4.71], ["W", 0.0, -12.57, 3.14], ["W", 1.56, -11.0, 1.57], ["W", -14.13, -4.72, -1.56], ["W", -14.15, -7.87, 1.56], ["W", -12.56, -6.28, 0.04], ["W", -10.99, -4.71, -1.57], ["W", -12.57, -9.4, 3.15], ["W", -10.98, -7.88, 1.56], ["W", -9.42, -6.3, 0.0], ["W", -7.86, -4.71, -1.57], ["W", -6.29, -3.15, -3.14], ["W", -11.0, -11.01, 4.71], ["W", -9.43, -9.42, 3.14], ["W", -7.85, -7.85, 1.58], ["W", -6.29, -6.28, 0.0], ["W", -4.71, -4.71, -1.56], ["W", -3.15, -3.14, -3.14], ["W", -11.0, -14.14, 7.86], ["W", -9.43, -12.57, 6.29], ["W", -7.86, -11.0, 4.72], ["W", -6.3, -9.41, 3.17], ["W", -4.71, -7.88, 1.57], ["W", -3.15, -6.28, 0.0], ["W", -1.55, -4.71, -1.57], ["W", -7.85, -14.12, 7.84], ["W", -6.29, -12.56, 6.28], ["W", -4.72, -10.99, 4.69], ["W", -3.13, -9.41, 3.16], ["W", -1.57, -7.85, 1.57], ["W", -0.02, -6.3, 0.01], ["W", -3.13, -12.55, 6.28], ["W", -1.57, -10.99, 4.72], ["W", 0.01, -9.43, 3.14], ["W", 0.0, -12.57, 6.28], ["W", 1.57, -11.0, 4.71], ["W", -14.16, -4.7, 1.56], ["W", -10.99, -4.71, 1.55], ["W", -9.44, -3.16, 0.01], ["W", -12.57, -9.43, 6.29], ["W", -10.98, -7.88, 4.73], ["W", -9.45, -6.26, 3.15], ["W", -7.83, -4.71, 1.56], ["W", -6.28, -3.14, -0.01], ["W", -10.99, -11.0, 7.86], ["W", -9.42, -9.43, 6.28], ["W", -7.85, -7.86, 4.72], ["W", -6.3, -6.28, 3.14], ["W", -4.71, -4.72, 1.58], ["W", -3.15, -3.14, 0.0], ["W", -1.56, -1.57, -1.57], ["W", -9.43, -12.58, 9.43], ["W", -7.85, -10.99, 7.86], ["W", -6.28, -9.43, 6.3], ["W", -4.72, -7.85, 4.71], ["W", -3.15, -6.28, 3.14], ["W", -1.57, -4.71, 1.57], ["W", -0.02, -3.13, 0.02], ["W", -1.58, -7.86, 4.71], ["W", -0.01, -6.28, 3.15], ["W", -12.54, -3.17, 3.15], ["W", -12.57, -6.29, 6.26], ["W", -11.0, -4.72, 4.75], ["W", -7.84, -4.73, 4.73], ["W", -6.29, -3.16, 3.15], ["W", -4.73, -1.57, 1.57], ["W", -11.0, -14.14, 11.0]]}, "run_times": ["relaxations with the learned potential PET-MAD, and not DFT, 4 runs (200 atoms): 20 to 31 s each on 4 vCPUs (AMD EPYC, Intel Xeon).", "PBEsol relaxation, in VASP, 4 runs (200 atoms): 775 to 2,016 s each on 32 vCPUs (AMD EPYC, Intel Xeon).", "r²SCAN single point with optical matrix elements, in VASP, 6 runs (200 atoms): 2,029 to 3,593 s each on 32 vCPUs (AMD EPYC, Intel Xeon).", "PBEsol single point with optical matrix elements, in VASP, 6 runs (200 atoms): 1,248 to 1,747 s each on 32 vCPUs (AMD EPYC, Intel Xeon).", "LDA single point with optical matrix elements, in VASP, 6 runs (200 atoms): 1,051 to 1,640 s each on 32 vCPUs (AMD EPYC, Intel Xeon)."]}